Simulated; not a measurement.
{"material": "amorphous As₁₉Te₈₁", "family": "selector and phase-change alloys", "design": {"base": "Te", "second": "As", "second_percent": 19, "third": null, "third_percent": 0, "fourth": null, "fourth_percent": 0}, "nominal_atomic_percent": {"As": 19.0, "Te": 81.0}, "method": "A learned potential (a NEP) made 4 melts of about 100 atoms at 1400 K. The DFT code then cooled them on r²SCAN+rVV10's own forces, from 1200 to 300 K at 14 K/ps under 0.3 GPa, at Γ, with large-core PAW datasets, a cutoff of 300 eV, a smearing of 0.15 eV, steps of 12 fs and a loose convergence of the electrons. It then relaxed the atoms and the volume at 0 K, with its usual datasets. The load was chosen to bring six trial glasses near their measured densities when a learned potential cooled them. So fast a quench leaves more disorder than a real glass has, and the composition may really crystallise or unmix. The DFT code calculated the cells in r²SCAN+rVV10 at Γ, without spin. A cell counts as relaxed if no force is over 0.15 eV/Å. A learned potential proposes how the ions follow a strain or a field, and directions in which it slides are pinned. That can leave one cell's modulus a fifth too high. The moduli are Voigt's averages, an upper bound. Neighbours are counted within 0.4 Å of the sum of their covalent radii but not across four-membered rings, and their means are over the atoms. The mean bond length averages each kind of bond's median. The formation energy is from the elements' crystals, in the same build and at the same cutoff but on their own k-meshes, with no correction. The electrons' responses are plain r²SCAN's. ε∞ and the Born charges are by perturbation theory, on a shifted 2×2×2 mesh. The spectrum is the DFT code's, of independent electrons on a 2×2×2 mesh, with the empty bands raised by HSE06's shift. Tauc's line is fitted where α is 100,000 to 400,000 per cm. The index is at 1550 nm, from that spectrum alone. The index leaves out the defects' absorption, below the Tauc gap or under 0.25 eV in r²SCAN. A nearly gapless cell's index can be a fifth from the others'. The gap between a cell's HSE06 levels is left out where its gap at Γ in r²SCAN+rVV10 is under 0.25 eV, as such a cell may have a lower state with spin. In plain r²SCAN the mean gap of the cells whose HSE06 gaps are given is 0.54 eV at Γ, but 0.37 eV on the spectrum's mesh, so a gap at Γ can overstate a cell's band gap.", "check_against_measurements": "None of these values has been checked against measurements.", "density_g_per_cm3": {"mean": 5.511, "standard_error": 0.02, "cells": 4}, "youngs_modulus_gpa": null, "refractive_index": {"mean": 4.699, "standard_error": 0.214, "cells": 4}, "static_dielectric_constant": {"mean": 31.37, "standard_error": 2.688, "cells": 2}, "tauc_gap_ev": {"mean": 0.63, "standard_error": 0.054, "cells": 4}, "mean_coordination": {"mean": 2.339, "standard_error": 0.019, "cells": 4}, "mean_bond_length_angstrom": {"mean": 2.742, "standard_error": 0.003, "cells": 4}, "formation_energy_ev_per_atom": {"mean": 0.121, "standard_error": 0.003, "cells": 4}, "reuss_lower_bound_on_youngs_modulus_gpa": null, "neighbours": {"As": {"As": {"number": 0.605, "median_distance_angstrom": 2.495}, "Te": {"number": 2.408, "median_distance_angstrom": 2.649}}, "Te": {"As": {"number": 0.563, "median_distance_angstrom": 2.649}, "Te": {"number": 1.618, "median_distance_angstrom": 2.829}}}, "spectrum": {"note": "Near and below the gap it includes the defect states that so fast a quench leaves. There one cell's transition can dominate, and so coarse a mesh can exaggerate it. Points that those lowest transitions dominate are left out.", "photon_energy_ev": [0.1, 1.1, 1.6, 2.1, 2.6, 3.1, 3.6], "epsilon_2": [0.0, 8.234, 15.952, 19.639, 18.804, 15.876, 12.467]}, "each_cells_hse06_gap_between_levels_at_gamma_ev": [0.912, null, 0.994, 0.485], "hse06_shift_of_the_spectrum_ev": 0.303, "each_cells_refractive_index": [5.321, 4.446, 4.657, 4.378], "notes_on_the_results": {"why_null": "Values of youngs_modulus_gpa and reuss_lower_bound_on_youngs_modulus_gpa that aren't known to be sound are left out.", "remarks": ["Cell 1 gave no elastic constants. The learned potential, which proposes the ions' moves, kept sliding into other minima.", "Cell 2 gave no response to a field. Its gap in r²SCAN is under 0.25 eV, at Γ or on a 2×2×2 mesh, which is too narrow for a response to a field.", "Cell 4 gave no response to a field. Its gap in r²SCAN is under 0.25 eV, at Γ or on a 2×2×2 mesh, which is too narrow for a response to a field.", "HSE06's highest filled and lowest empty levels at Γ may be a defect's.", "HSE06's shift is how much further apart it puts the six levels on each side of the gap, on average, than r²SCAN does.", "Tauc's line is fitted to the cells' mean r²SCAN spectrum of independent electrons, raised by HSE06's shift, where α is 100,000 to 400,000 cm⁻¹.", "The cells that have a spectrum have a mean density of 5.511 g/cm³.", "These cells' mean spectrum absorbs at the index's wavelength (α is about 50,000 cm⁻¹), so that figure is the real part."]}, "run_times": ["melt and quench on a learned NEP in LAMMPS, and an anneal on PET-MAD-S 1.6, of which only 4 hot melts are used here, 6 runs (97 to 104 atoms): 726 to 1,762 s each on 4 vCPUs (AMD EPYC, Intel Xeon).", "r²SCAN+rVV10 dynamics in the DFT code, for one of a quench's four stages, 16 runs (97 to 104 atoms): 138 to 230 s each on one H100.", "r²SCAN+rVV10 relaxation, 4 runs (97 to 104 atoms): 173 to 917 s each on 8 vCPUs (AMD EPYC, Intel Xeon).", "r²SCAN optical spectrum and HSE06 levels in the DFT code, 4 runs (97 to 104 atoms): 122 to 482 s each on 16 vCPUs (AMD EPYC, Intel Xeon).", "elastic constants in the DFT code, with no result: 133 s on 16 vCPUs (AMD EPYC).", "r²SCAN response to a field in the DFT code, 2 runs (103 to 104 atoms): 30 to 55 s each on one H100.", "r²SCAN+rVV10 force constants in the DFT code, along moves proposed by the learned potential PET-MAD-S 1.6, 2 runs (103 to 104 atoms): 381 to 407 s each on 16 vCPUs (Intel Xeon).", "r²SCAN+rVV10 elastic constants in the DFT code, with the ions' moves proposed by the learned potential PET-MAD-S 1.6, 3 runs (97 to 103 atoms): 308 to 533 s each on 16 vCPUs (AMD EPYC, Intel Xeon)."]}